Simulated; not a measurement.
{"formula": "BaTeO4", "space_group": "P2_1/c", "property": "quasiparticle band gap", "method": {"name": "G₀W₀ from r²SCAN, without phonons or spin–orbit coupling, but for the values that name the coupling", "program": "dft", "known_error": "In our tests on 25 oxides such as SnO₂, CaO and LaAlO₃, G₀W₀ from r²SCAN missed 12 measured band gaps by 0.4 eV on average, either way, and lay 0.3 above 13 edges of absorption."}, "notes": ["For the gap with spin–orbit coupling, each band edge is moved as the coupling moves it in r²SCAN.", "Excitons absorb light below this gap: by some tens of meV in a covalent semiconductor, by up to several tenths of an eV in an oxide, and by 1 to 4 eV where molecular ions or separate groups, such as NO₂⁻ or VO₄³⁻, hold them.", "The DFT code gives the quasiparticle levels, and our own scripts extrapolate them in plane waves and k-points and interpolate them onto a denser mesh of k-points."], "values": {"band_gap_eV": 5.15, "gap_type": "direct", "valence_top_at": "Γ", "conduction_bottom_at": "Γ", "least_direct_gap_eV": 5.15, "numerical_error_eV": 0.07, "quasiparticle_weight_at_valence_top": 0.77, "quasiparticle_weight_at_conduction_bottom": 0.83, "gap_between_the_same_states_in_r²SCAN_eV": 3.1, "gap_between_the_same_states_with_bare_exchange_eV": 12.5, "band_gap_with_spin_orbit_eV": 5.15, "least_direct_gap_with_spin_orbit_eV": 5.15}, "structure": {"cell": {"a": 5.957, "b": 5.045, "c": 14.485, "beta": 110.81}, "sites": [["Ba", "4e", 0.1523, 0.1885, 0.1619], ["Te", "4e", 0.4163, 0.2492, 0.4329], ["O", "4e", 0.1089, 0.1438, 0.3529], ["O", "4e", 0.286, 0.5687, 0.4744], ["O", "4e", 0.3912, 0.0746, 0.5537], ["O", "4e", 0.4911, 0.1303, 0.827]], "relaxed_in": "r²SCAN", "starting_structure": "a measured one from the Crystallography Open Database"}, "ground_state": {"method": "r²SCAN", "program": "dft", "energy_above_hull_meV_per_atom": 0, "band_gap_eV": 3.1, "band_gap_with_spin_orbit_eV": 3.11, "magnetic_order": "none"}, "notes_on_the_results": {"notes": ["On 18 k-points, with the screening and the empty bands cut off at 100 eV, G₀W₀'s gap is an unconverged 4.94 eV. Extrapolating the mesh, from 9 and 18 points, changes that by −0.02 eV. Extrapolating the basis, by runs with harder PAW files and cutoffs of up to 260 eV on a coarser mesh, and by a remainder that is fitted to higher cutoffs in small cells, changes it by +0.23 eV. The numerical error is about ±0.07 eV, mostly from the basis.", "Spin–orbit coupling changes r²SCAN's gap by under 0.02 eV."]}, "run_times": {"this_property": ["G₀W₀@r²SCAN quasiparticle energies with their ground state, 3 runs (24 atoms): from 19 s (9 k-points, 1,024 bands, 100 eV screening cutoff) to 50 s (2 k-points, 2,058 bands, 165 eV screening cutoff) on 16 vCPUs (AMD EPYC), summing to 1.8 min.", "G₀W₀@r²SCAN quasiparticle energies with their ground state, 2 runs (24 atoms, 2 k-points): 31 s (1,024 bands, 100 eV screening cutoff) and 70 s (1,094 bands, 105 eV screening cutoff) on 4 vCPUs (AMD EPYC).", "G₀W₀@r²SCAN quasiparticle energies with their ground state (24 atoms, 2 k-points, 3,973 bands, 260 eV screening cutoff): 35 s on 60 vCPUs (AMD EPYC).", "r²SCAN single point with band energies (24 atoms, 24 k-points, bands at 8 k-points): 17 s on 4 vCPUs (AMD EPYC).", "r²SCAN+SOC single point with band energies (24 atoms, 24 k-points, with a search for the band edges over many further k-points): 30 s on 16 vCPUs (AMD EPYC).", "Together these used 80 vCPU-minutes."]}}